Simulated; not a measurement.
{"formula": "RbBaRhH6", "space_group": "F-43m", "property": "Bader charges", "method": {"name": "r²SCAN, with Bader's analysis of the density", "program": "our DFT code", "known_error": "In our tests on over 100 crystals, our DFT code's and VASP's mean charges of an element differed by 0.01 e in the median, and by about 0.3 e at most, in perchlorates, where our DFT code's match a calculation with all the electrons."}, "notes": ["A Bader charge is not an oxidation state: in a salt it's usually smaller, and in an alloy it also counts how the atoms share the space.", "Our own script averages the atoms' charges, and gives any maximum of the density on a bond between two like atoms of a non-metal or metalloid to those atoms.", "The remaining notes are on the crystal's structure and ground state.", "The gap in r²SCAN is typically 20 to 30% too narrow, by our tests."], "values": {"mean_charges_e": {"Rb": 0.78, "Ba": 1.54, "Rh": 0.14, "H": -0.41}, "mean_basin_volumes_Å3": {"Rb": 25.4, "Ba": 28.5, "Rh": 17.3, "H": 10.6}}, "structure": {"cell": {"a": 8.155}, "sites": [["Rb", "4a", 0, 0, 0], ["Ba", "4b", 0.5, 0.5, 0.5], ["Rh", "4c", 0.25, 0.25, 0.25], ["H", "24g", 0.0457, 0.25, 0.25]], "relaxed_in": "r²SCAN", "starting_structure": "a calculated one, made by putting other elements into a structure from the Materials Project or the Crystallography Open Database and relaxing it with the learned potential PET-OMat"}, "ground_state": {"method": "r²SCAN", "program": "our DFT code", "energy_above_hull_meV_per_atom": 0, "magnetic_order": "none"}, "run_times": {"this_property": ["Our DFT code, r²SCAN single point with Bader charges (9 atoms, 7×7×7 k-mesh): 8 s on 4 vCPUs (Intel Xeon)."]}}